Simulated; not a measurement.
{"formula": "IrF4", "space_group": "Fdd2", "property": "lattice thermal conductivity", "of": {"temperature_K": 600}, "method": {"name": "the phonons' Boltzmann equation with three-phonon, four-phonon and isotope scattering but none by spins, and wave-like tunnelling between branches, on forces from r²SCAN", "program": "The DFT code, phono3py 4.13 and FourPhonon 1.3, with our own scripts for the force constants (and the DFT code for the ground state's spin–orbit coupling)", "known_error": "In our test of r²SCAN near 300 K on 7 crystals with such strongly damped phonons, it was typically a factor of 1.4 from the measured value, and mostly too low. None of those was a metal or a magnet, or held hydrogen."}, "notes": ["The conductivity is a mean over directions, for the perfect lattice as it is at 0 K, whether or not that survives to this temperature.", "The force constants were fitted to the forces in 142 randomly displaced supercells, with Born charges found by perturbation theory with PBEsol+U, on the crystal as relaxed in that, with a U of 2.5 eV on Ir.", "The forces are those of the ferromagnetic state that was calculated, at 0 K. Heat that the spins carry is left out, and so is their scattering of phonons. That scattering would lower the lattice's part, above all where the spins are disordered. In our test at 300 K, MnF₂, MnO and MnTe, and NiO and Fe₂O₃ with a U, came out at 0.7 to 1.4 times their measured conductivities, but Cr₂O₃ at 3.4 times.", "The strongest bonds set the cubic forces' share, which says little of a loosely held atom.", "The carriers' medians are weighted by the heat that each mode carries, and that of the free path needn't be the product of the other two. These medians follow whichever modes still carry the heat, so more scattering can raise them.", "The carriers' speed along a direction is only its part that way, and the figures that name no direction are of the mean.", "Branches are counted from the lowest at each wavevector.", "The phonons' mesh has 900 wavevectors, and a listed mode's share of the heat is that of all its equivalent wavevectors together. The modes nearest Γ also stand for the longer waves that the mesh misses, so their shares, and those of the lowest frequencies, depend on the mesh. The four-phonon rates are sampled at random, so the lifetime and share of a mode that is scattered mostly that way can be far off.", "Tunnelling between branches is in the conductivity, and is left out of the shares of the heat and of the medians.", "The grains' walls are taken to scatter every phonon. The values by axis within one grain have the bulk crystal's tunnelling.", "An element's sites are numbered in the order in which the structure lists them.", "The heat capacity and the diffusivity too are the vibrations' alone.", "Wavevectors q are in the reciprocal axes of the conventional cell.", "The values leave out spin–orbit coupling.", "The remaining notes are on the crystal's structure and ground state.", "The magnetic orders were compared without spin–orbit coupling, which is strong on Ir, and can change which is lowest.", "r²SCAN can choose the wrong magnetic order, or give one to a crystal that really has none."], "caution": "Some of these results are doubtful; see the notes after them.", "structure": {"cell": {"a": 9.235, "b": 9.684, "c": 5.727}, "sites": [["Ir", "8a", 0, 0, 0], ["F", "16b", 0.1246, 0.1688, 0.9963], ["F", "16b", 0.1232, 0.4196, 0.7175]], "relaxed_in": "r²SCAN", "starting_structure": "a calculated one from the Materials Project"}, "values": {"conductivity_W_per_m_K": 2.1, "conductivity_by_axis_W_per_m_K": {"a": 2.4, "b": 2.7, "c": 1.2}, "isotopically_pure_conductivity_W_per_m_K": 2.1, "conductivity_in_100_nm_grains_W_per_m_K": 1.7, "conductivity_by_axis_within_one_100_nm_grain_W_per_m_K": {"a": 1.9, "b": 2.2, "c": 0.94}, "frequency_below_which_heat_is_carried_in_100_nm_grains_cm-1": {"50%": 43, "90%": 112}, "percent_of_heat_by_the_lowest_three_branches_in_100_nm_grains": 88, "lattice_thermal_diffusivity_mm2_per_s": 0.69, "isochoric_heat_capacity_MJ_per_m3_K": 3.04, "heat_carriers": {"median_free_path_nm": null, "median_speed_km_per_s": 1.9, "median_lifetime_ps": null, "percent_of_heat_capacity_that_carries_half_the_heat": null}, "heat_carriers_along_the_best_direction": {"median_speed_km_per_s": 1.8, "median_lifetime_ps": null, "percent_of_heat_capacity_that_carries_half_the_heat": null}, "heat_carriers_along_the_worst_direction": {"median_speed_km_per_s": 1.1, "median_lifetime_ps": null, "percent_of_heat_capacity_that_carries_half_the_heat": null}, "frequency_below_which_heat_is_carried_cm-1": {"50%": 38, "90%": 90}, "percent_of_heat_by_frequency_cm-1": {"0 to 20": 20, "20 to 40": 31, "40 to 60": 27, "60 to 80": 9, "80 to 100": 4, "100 to 120": 2, "120 to 140": 1, "140 to 160": 0, "160 to 180": 1, "over 180": 5}, "percent_of_heat_by_branch": {"1": 25, "2": 33, "3": 33, "4": 1, "5": 0, "6": 1, "7 to 30": 7}, "modes_that_carry_the_most_heat": [{"branch": 3, "at": "q = (0, 1/5, 0)", "equivalent_wavevectors": 2, "frequency_cm-1": 26, "speed_km_per_s": 3.7, "lifetime_ps": null, "percent_of_heat": null}, {"branch": 3, "at": "q = (0, 0, 1/9)", "equivalent_wavevectors": 2, "frequency_cm-1": 15, "speed_km_per_s": 2.3, "lifetime_ps": null, "percent_of_heat": null}, {"branch": 3, "at": "q = (1/5, 1/5, 1/9)", "equivalent_wavevectors": 8, "frequency_cm-1": 43, "speed_km_per_s": 3.6, "lifetime_ps": null, "percent_of_heat": null}, {"branch": 2, "at": "q = (0, 1/5, 1/9)", "equivalent_wavevectors": 4, "frequency_cm-1": 20, "speed_km_per_s": 2.4, "lifetime_ps": null, "percent_of_heat": null}, {"branch": 3, "at": "q = (0, 1/5, 1/9)", "equivalent_wavevectors": 4, "frequency_cm-1": 31, "speed_km_per_s": 3.4, "lifetime_ps": null, "percent_of_heat": null}, {"branch": 2, "at": "q = (1/5, 0, 0)", "equivalent_wavevectors": 2, "frequency_cm-1": 19, "speed_km_per_s": 2.5, "lifetime_ps": null, "percent_of_heat": null}, {"branch": 3, "at": "q = (1/5, 1/5, 0)", "equivalent_wavevectors": 4, "frequency_cm-1": 41, "speed_km_per_s": 3.7, "lifetime_ps": null, "percent_of_heat": null}, {"branch": 2, "at": "q = (0, 1/5, 0)", "equivalent_wavevectors": 2, "frequency_cm-1": 18, "speed_km_per_s": 2.5, "lifetime_ps": null, "percent_of_heat": null}], "heat_capacity_weighted_anharmonic_linewidth_percent_of_frequency": 6.0, "that_linewidth_without_four_phonon_scattering_percent": 3.9, "cubic_forces_at_classical_thermal_displacements_percent_of_harmonic": 24, "four_phonon_percent_of_heat_carrying_phonons_scattering": 24, "tunnelling_percent_of_conductivity": 14}, "ground_state": {"method": "r²SCAN", "program": "The DFT code, and the DFT code for spin–orbit coupling, in r²SCAN's locally collinear form", "energy_above_hull_meV_per_atom": 0, "magnetic_order": "ferromagnetic"}, "notes_on_the_results": {"notes": ["In a piezoelectric crystal single modes' lifetimes are sensitive to the dynamical quadrupoles, which are left out. So the listed modes have no lifetimes or shares of the heat, and only the speed is given for the carriers.", "The conductivity would be 32% higher without four-phonon scattering, and unchanged in the relaxation-time approximation.", "Our own correction for the longest sound waves, which phono3py's mesh samples poorly, gives 11% of the conductivity.", "Tunnelling isn't calculated again for the mean values without four-phonon scattering, with one isotope of each element and in grains, but is held at 0.29 W/(m K).", "By the fitted force constants, the lowest optical mode at Γ is 114 cm⁻¹, with 65% of its kinetic energy on F (44% on F2 and 20% on F1) and 35% on Ir; and the lowest mode of the waves that double the cell, at q = (1/2, 1/2, 1/2), is 41 cm⁻¹, with 69% of its kinetic energy on Ir and 31% on F (17% on F2 and 14% on F1).", "At 600 K its phonons are strongly damped. Heat then also shifts their frequencies, which is left out, and can change the value by a third or more.", "A separate calculation of its harmonic spectrum, by frozen waves, found no imaginary mode at its own wavevectors.", "The remaining notes are on the crystal's structure and ground state.", "Without a U, the gap in r²SCAN of a compound with moments on an open d shell can be several times too narrow.", "The two runs' gaps are 0.33 eV with the coupling and 0.38 eV without it. The gap with the coupling is given as it stands, so its difference from the ground state's own gap includes the change of PAW data.", "With spin–orbit coupling, Ir's spin density can point many ways within each atom, and r²SCAN has no unique form for that. The run with it takes the locally collinear form, which follows the spin's direction at each point. The gap and Ir's spin can depend strongly on that choice, and on the code. The projected form, which is the DFT code's default and takes only the spin along one axis, tends to give narrower gaps, and the multicollinear form wider ones. None is known to be the most accurate."]}, "run_times": {"this_property": ["Drawing of randomly displaced supercells: 2 s on 4 vCPUs (AMD EPYC).", "r²SCAN single point, 146 runs (spin-polarised): from 23 s (30 atoms, 45 k-points) to 3.9 min (50 atoms, 50 k-points) on 16 vCPUs, summing to 2.8 h.", "PBEsol+U single point, 6 runs (10 atoms, spin-polarised): from 5 s (45 k-points, light settings) to 22 s (360 k-points) on 4 vCPUs (AMD EPYC), summing to 63 s.", "PBEsol+U search for the lowest filling of the orbitals, 2 runs (10 atoms, 3×3×3 k-mesh, spin-polarised, light settings): 3 to 19 s each on 4 vCPUs (AMD EPYC).", "PBEsol+U relaxation (10 atoms, 189 k-points, spin-polarised, 6 steps): 12 s on 16 vCPUs (AMD EPYC).", "PBEsol+U single point with band energies (10 atoms, 288 k-points, bands at 162 k-points, spin-polarised): 14 s on 16 vCPUs (AMD EPYC).", "PBEsol+U single point with band energies, 2 runs (10 atoms, 288 k-points, spin-polarised): 16 s (bands at 15 k-points) and 18 s (bands at 19 k-points) on 4 vCPUs (AMD EPYC).", "PBEsol+U DFPT permittivity and Born charges with their ground state (10 atoms, 192 k-points, 384-point k-mesh for the field's response in a reduced basis, 1,728-point k-mesh for the sum of the electric susceptibility, spin-polarised): 4.2 min on 16 vCPUs (AMD EPYC).", "phono3py and FourPhonon, phonon Boltzmann transport with three-phonon scattering and randomly sampled four-phonon processes, after a fit of force constants to given forces (10 atoms, 900 three-phonon q-points): 3.5 min on 16 vCPUs (Intel Xeon).", "Together these used 46 vCPU-hours."]}}